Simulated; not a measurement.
{"formula": "Ni4RuZn5", "space_group": "Pmmm", "property": "magnetic moments under pressure", "method": {"name": "r²SCAN, from cells of slightly less and more volume with the shape and atoms relaxed, at 0 K", "program": "dft", "known_error": "In our tests of r²SCAN on three strongly magnetic metals, the net moment's fall with pressure was within 12% of the measured one in two of them, but three times too small in YFe₂, and in 29 crystals whose d ln m/d ln V was 1 or more, another meta-GGA found no magnetic order in half, and typically differed by a factor of two in the rest."}, "notes": ["The remaining notes are on the crystal's structure and ground state.", "r²SCAN can give a metal moments that are too large, or that the real one lacks, and can choose the wrong order."], "caution": "The crystal's structure or ground state is in some doubt; see the notes after the results.", "structure": {"cell": {"a": 2.752, "b": 6.196, "c": 14.031}, "sites": [["Ni", "4u", 0, 0.2487, 0.21], ["Ni", "4u", 0, 0.2502, 0.4032], ["Ru", "2m", 0, 0.2532, 0], ["Zn", "1d", 0.5, 0, 0.5], ["Zn", "1h", 0.5, 0.5, 0.5], ["Zn", "2s", 0.5, 0, 0.1111], ["Zn", "2s", 0.5, 0, 0.306], ["Zn", "2t", 0.5, 0.5, 0.1132], ["Zn", "2t", 0.5, 0.5, 0.3057]], "relaxed_in": "r²SCAN", "starting_structure": "a calculated one from the Alexandria database"}, "values": {"log_moment_slope_with_log_volume": 1.69, "hydrostatic_bulk_modulus_GPa": 174}, "ground_state": {"method": "r²SCAN", "program": "dft", "energy_above_hull_meV_per_atom": 42, "magnetic_order": "antiferromagnetic", "kind_of_order_is_decided_in_this_method": false}, "notes_on_the_results": {"notes": ["With 2% less and more volume (steps of 0.02 in ln V), and the shape and atoms relaxed, in the same magnetic order, the pressure changes by +3.65 and −3.31 GPa, which is a bulk modulus of 174 GPa. Each 1% of volume changes a by 0.29%, b by 0.41% and c by 0.31%.", "The integral of the spin density's size, which is 0.12 μB per atom, changes by −3.36% when squeezed and by +3.40% when stretched, so d ln m/d ln V is 1.69.", "The remaining notes are on the crystal's structure and ground state.", "The crystal's relaxation began in space group P4/mmm with 10 atoms in the primitive cell, and didn't keep that symmetry.", "The magnetic order is undecided, since the lowest states are too close to rank with confidence.", "Against the structure on which the magnetic orders were first compared, the lowest one's relaxation strains the crystal by up to 7.0%.", "The ground state leaves out spin–orbit coupling, which is strong on Ru, and can change or remove the moments, and with them the order and any gap."]}, "run_times": {"this_property": ["r²SCAN relaxation in a fixed cell, 6 runs (40 atoms, 176 k-points, spin-polarised): from 1.9 min (2 steps) to 5.6 min (3 steps) on 16 vCPUs, summing to 20 min."]}}